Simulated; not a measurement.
{"formula": "HfTi3Nb2", "space_group": "C2/m", "property": "orbital make-up of the electronic states", "method": {"name": "r²SCAN, with Löwdin's projections of the states", "program": "our DFT code", "known_error": "In our tests on 61 crystals, our DFT code and VASP agreed within 0.05 eV on a centre and 1 point on a share nine times in ten, but another choice of orbitals often changes a share by 10 to 60% of itself, and typically moves a centre by 0.1 eV, or by 0.3 for an early metal's d and 0.7 for a metal's p."}, "notes": ["Our DFT code projects the states on free atoms' orbitals, made orthogonal by Löwdin's method, and our own script averages over energy, so counts and shares are approximate.", "A shell's centre is the mean energy of the middle 80% of its filled states, over all its element's atoms, and its marks are the means around their 10% and 90% points. Its count includes its share of the bonds, so a formally empty shell has one too.", "Energies are from the Fermi level, and states are counted down to −17 eV. A shell may have gaps between its marks, so its centre is a mean and needn't be a level. Weight in a distant band can pull a mark far out, and the centre too.", "Densities of states are of both spins, and are converged to about 5%, except beside narrow peaks and in dips. Those at the Fermi level are averaged over about 0.1 eV, so beside a steep edge they take in its tail.", "The rest of the states lies in shells that aren't named, such as most elements' outer s, or in no orbital, as between the atoms. Most metals' empty p shells aren't projected on, so their neighbours' counts and shares take in part of that weight.", "These states are calculated without spin–orbit coupling, which would split Hf 5d.", "The remaining notes are on the crystal's structure and ground state.", "r²SCAN can give a metal moments that are too large, or that the real one lacks, and can choose the wrong order."], "values": {"filled_shells": {"Hf 5d": {"electrons_per_atom": 3.1, "centre_eV": -1.54, "lower_mark_eV": -3.0, "upper_mark_eV": -0.3}, "Ti 3d": {"electrons_per_atom": 2.8, "centre_eV": -1.16, "lower_mark_eV": -2.6, "upper_mark_eV": -0.2}, "Nb 4d": {"electrons_per_atom": 4.5, "centre_eV": -1.52, "lower_mark_eV": -2.9, "upper_mark_eV": -0.4}}, "states_at_the_fermi_level_per_eV_per_atom": 1.28, "mean_states_per_eV_per_atom_in_ranges_from_the_fermi_level": {"−1.5 to 0 eV": 1.45, "−0.3 to 0 eV": 1.42, "0 to 0.3 eV": 1.27, "0 to 1.5 eV": 1.01}, "shares_at_the_fermi_level_percent": {"Ti 3d": 49, "Nb 4d": 25, "Hf 5d": 13, "the rest": 13}, "states_at_the_fermi_level_per_eV_per_atom_of_its_element": {"Hf 5d": 0.98, "Ti 3d": 1.25, "Nb 4d": 0.97}}, "structure": {"cell": {"a": 10.056, "b": 4.749, "c": 9.286, "beta": 93.41}, "sites": [["Hf", "4i", 0.0874, 0, 0.3735], ["Ti", "4i", 0.0859, 0, 0.887], ["Ti", "4i", 0.254, 0, 0.1214], ["Ti", "4i", 0.4054, 0, 0.3804], ["Nb", "4i", 0.2431, 0, 0.6484], ["Nb", "4i", 0.4195, 0, 0.8777]], "relaxed_in": "r²SCAN", "starting_structure": "a calculated one from the Alexandria database"}, "ground_state": {"method": "r²SCAN", "program": "our DFT code", "energy_above_hull_meV_per_atom": 89, "magnetic_order": "antiferromagnetic"}, "notes_on_the_results": {"notes": ["Within 1.5 eV of the Fermi level the density of states, per eV and atom and averaged over about 0.1 eV, is highest (1.72) at −0.55 eV. It stays above half of that from −1.38 to +1.13 eV. Within 1.5 eV of the Fermi level it is lowest (0.47) at the upper end of that range."]}, "run_times": {"this_property": ["Our DFT code, r²SCAN single point with density of states (24 atoms, 192 k-points, 900-point k-mesh for the density of states, spin-polarised): 9.2 min on 16 vCPUs (Intel Xeon)."]}}